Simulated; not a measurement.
{"formula": "Rb2SrPuBr6", "space_group": "P2_1/c", "property": "electric field gradients and quadrupole couplings", "method": {"name": "r²SCAN+U (U = 1 eV on Pu)", "program": "dft", "known_error": "In our tests on 74 crystals, none a known magnet or with a U, 83 quadrupole couplings lay typically 10% from the measured ones, but small ones can be far off, and in four salts with nearly degenerate d orbitals Fe's Mössbauer splittings were mostly 1.6 to 3 times too large."}, "notes": ["The gradients are for atoms at rest. Vzz is the tensor's principal value of largest size. A coupling is the size of eQVzz/h, for the isotope's tabulated quadrupole moment Q (Stone, IAEA, INDC(NDS)-0833, 2021). A site's number counts its element's sites in the structure's order.", "Spin–orbit coupling is left out, which can move the gradients at and beside Pu. In our tests it moved some heavy elements' by next to nothing, and Bi's in Bi₂Se₃ by over half.", "The gradients are those of the magnetic state, whose order, uneven filling of the orbitals or slight distortion can give a site a gradient or an asymmetry that the structure's symmetry forbids. Where it makes a site's atoms differ, the largest is given. An NQR line leaves out the hyperfine field of that order, which would split it.", "The remaining notes are on the crystal's structure and ground state.", "In our tests, r²SCAN+U put plutonium's dihalides, Pu₂Cl₅ and Pu₂Br₅ 40 to 110 meV per atom below mixtures of the metal and the trihalide. That is doubtful, since a study of the phase diagram of Pu and PuCl₃ found no lower chloride (Los Alamos report LADC-5728).", "The ground state's two gaps alone don't show whether spin–orbit coupling has inverted the bands.", "With spin–orbit coupling a gap in r²SCAN+U is usually too narrow, unless the bands are inverted, so it needn't be nearer the real one than the gap without.", "r²SCAN+U can choose the wrong magnetic order, or give one to a crystal that really has none."], "caution": "Some of these results are doubtful; see the notes after them.", "structure": {"cell": {"a": 7.96, "b": 8.439, "c": 13.99, "beta": 124.71}, "sites": [["Rb", "4e", 0.2775, 0.0765, 0.75], ["Sr", "2a", 0, 0, 0], ["Pu", "2d", 0.5, 0, 0.5], ["Br", "4e", 0.1389, 0.0353, 0.2504], ["Br", "4e", 0.2499, 0.6978, 0.0572], ["Br", "4e", 0.364, 0.1989, 0.0563]], "relaxed_in": "r²SCAN+U (U = 1 eV on Pu)", "starting_structure": "a calculated one from the Alexandria database"}, "values": {"sites": {"Rb": {"Vzz_1e21_V_per_m2": -1.56, "asymmetry": 0.59, "isotope": "87Rb", "quadrupole_coupling_size_MHz": 5.03, "highest_NQR_line_MHz": 2.66}, "Sr": {"Vzz_1e21_V_per_m2": 0.6, "asymmetry": 0.88, "isotope": "87Sr", "quadrupole_coupling_size_MHz": 4.45, "highest_NQR_line_MHz": 0.693}, "Pu": {"Vzz_1e21_V_per_m2": null}, "Br1": {"Vzz_1e21_V_per_m2": 6.65, "asymmetry": 0.45, "Vzz_axis": "at 16° to its shortest bond (to Pu)", "isotope": "79Br", "quadrupole_coupling_size_MHz": 49.6, "highest_NQR_line_MHz": 25.6}, "Br2": {"Vzz_1e21_V_per_m2": 6.82, "asymmetry": 0.19, "Vzz_axis": "at 21° to its shortest bond (to Pu)", "isotope": "79Br", "quadrupole_coupling_size_MHz": 50.9, "highest_NQR_line_MHz": 25.6}, "Br3": {"Vzz_1e21_V_per_m2": 6.67, "asymmetry": 0.19, "Vzz_axis": "towards a neighbouring Pu", "isotope": "79Br", "quadrupole_coupling_size_MHz": 49.8, "highest_NQR_line_MHz": 25.0}}}, "ground_state": {"method": "r²SCAN+U", "program": "dft", "energy_above_hull_meV_per_atom": 0, "magnetic_order": "ferromagnetic", "kind_of_order_is_decided_in_this_method": false}, "notes_on_the_results": {"notes": ["In 10²¹ V/m², Vzz comes out as −2.7 (asymmetry 0.93) at Pu. That isn't given as a value, since the f shell may be partly filled, and this calculation can't be relied on for which of its orbitals are filled.", "By Löwdin's projections, Br1's p orbital along the axis of Vzz holds 1.79 electrons, and the two across it 1.87 each on average; Br2's p orbital along the axis of Vzz holds 1.79 electrons, and the two across it 1.87 each on average; Br3's p orbital along the axis of Vzz holds 1.79 electrons, and the two across it 1.87 each on average. These counts move charge from anions to cations, so they compare only between sites with like neighbours, and to about 0.03 electron. In our tests an imbalance of under 0.2 electron followed the gradient poorly.", "Where the asymmetry is near 1, Vzz's sign and axis say little.", "The remaining notes are on the crystal's structure and ground state.", "The lowest calculated mixture of competing phases rests on the fitted energy of Pu, with which that metal's compounds can be off by 1 eV for each of its atoms. Alloys and other metal-rich compounds of Pu are left out in r²SCAN+U, and one of them might lower the mixture.", "The ground state's moments on plutonium are the spins alone, without the orbital moments that spin–orbit coupling brings. The real moments on plutonium, and their order, may be quite different, or they may vanish.", "The magnetic order is undecided, since the lowest states are too close to rank with confidence. The spins lie 8.0 Å or more apart and hardly couple, so they would be paramagnetic at all but the lowest temperatures.", "The gap depends on the order: in r²SCAN+U and on the same k-points, another state, with opposed spins and no net moment, has a gap that is 0.08 eV wider.", "The electrons with a U may settle in several states, and this is the lowest that a search found in this cell."]}, "run_times": {"this_property": ["r²SCAN+U single point with electric field gradients (20 atoms, 72 k-points, spin-polarised): 2.0 min on 16 vCPUs (Intel Xeon).", "r²SCAN+U single point (20 atoms, 72 k-points, spin-polarised): 1.8 min on 16 vCPUs (Intel Xeon).", "Together these used 60 vCPU-minutes."]}}